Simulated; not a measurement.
{"formula": "Y3InO", "space_group": "P-1", "property": "electric field gradients and quadrupole couplings", "method": {"name": "r²SCAN+rVV10", "program": "dft", "known_error": "In our tests on 74 crystals, none a known magnet or with a U, 83 quadrupole couplings lay typically 10% from the measured ones, but small ones can be far off, and in four salts with nearly degenerate d orbitals Fe's Mössbauer splittings were mostly 1.6 to 3 times too large."}, "notes": ["The gradients are for atoms at rest. Vzz is the tensor's principal value of largest size. A coupling is the size of eQVzz/h, for the isotope's tabulated quadrupole moment Q (Stone, IAEA, INDC(NDS)-0833, 2021). A site's number counts its element's sites in the structure's order.", "Spin–orbit coupling is left out, which can move the gradients at and beside In. In our tests it moved some heavy elements' by next to nothing, and Bi's in Bi₂Se₃ by over half.", "The gradients are those of the magnetic state, whose order, uneven filling of the orbitals or slight distortion can give a site a gradient or an asymmetry that the structure's symmetry forbids. Where it makes a site's atoms differ, the largest is given. An NQR line leaves out the hyperfine field of that order, which would split it."], "caution": "Some of these results are doubtful; see the notes after them.", "values": {"sites": {"Y1": {"Vzz_1e21_V_per_m2": -7.8, "asymmetry": 0.45}, "Y2": {"Vzz_1e21_V_per_m2": -10.3, "asymmetry": 0.97}, "Y3": {"Vzz_1e21_V_per_m2": -10.7, "asymmetry": 0.22}, "In": {"Vzz_1e21_V_per_m2": 6.17, "asymmetry": 0.63, "Vzz_axis": "towards a neighbouring In", "isotope": "115In", "quadrupole_coupling_size_MHz": 115, "highest_NQR_line_MHz": 18.6}, "O": {"Vzz_1e21_V_per_m2": 0.95, "asymmetry": 0.74, "isotope": "17O", "quadrupole_coupling_size_MHz": 0.591, "highest_NQR_line_MHz": 0.163}}}, "structure": {"cell": {"a": 6.416, "b": 6.688, "c": 6.807, "alpha": 92.07, "beta": 116.9, "gamma": 98.52}, "sites": [["Y", "2i", 0.0221, 0.2085, 0.357], ["Y", "2i", 0.1675, 0.3684, 0.9196], ["Y", "2i", 0.4237, 0.8893, 0.2171], ["In", "2i", 0.3978, 0.6221, 0.6065], ["O", "2i", 0.1073, 0.6852, 0.9685]], "relaxed_in": "r²SCAN+rVV10", "starting_structure": "a calculated one from the Alexandria database"}, "ground_state": {"method": "r²SCAN+rVV10", "program": "dft", "energy_above_hull_meV_per_atom": 73, "magnetic_order": "ferromagnetic", "kind_of_order_is_decided_in_this_method": false}, "notes_on_the_results": {"notes": ["By Löwdin's projections, In's p orbital along the axis of Vzz holds 0.80 electrons, and the two across it 0.96 each on average. These counts move charge from anions to cations, so they compare only between sites with like neighbours, and to about 0.03 electron. In our tests an imbalance of under 0.2 electron followed the gradient poorly.", "At Y1, Y2, Y3 and O, a coarser mesh of k-points may change the gradient by up to a quarter, or by 0.04 × 10²¹ V/m² where it is small.", "Where the asymmetry is near 1, Vzz's sign and axis say little.", "The remaining notes are on the crystal's structure and ground state.", "The crystal lies 73 meV per atom above another structure of this formula, one built by analogy with a form of Pr₃InO, in space group Pm-3m.", "The magnetic order is undecided, since the lowest states are too close to rank with confidence. DFT often gives a metal weak moments that the real one lacks, so this one's may not be real."]}, "run_times": {"this_property": ["r²SCAN+rVV10 single point with electric field gradients, 2 runs (10 atoms, spin-polarised): 3.6 min (800 k-points) and 16 min (1,680 k-points) on 16 vCPUs.", "r²SCAN+rVV10 single point (10 atoms, 384 k-points, spin-polarised): 3.7 min on 16 vCPUs (Intel Xeon).", "Together these used 6.3 vCPU-hours."]}}